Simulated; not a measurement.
{"formula": "SrCaCuO3", "space_group": "Imm2", "property": "altermagnetism and spin splitting", "method": {"name": "r²SCAN+U (U = 3 eV on Cu)", "program": "dft", "known_error": "Its classing of a given order agreed with a second analysis for all 137 antiferromagnets in our tests, so it is as sure as the calculated order and structure."}, "notes": ["The remaining notes are on the crystal's structure and ground state.", "In our tests on ten oxides and oxychlorides of divalent Cu, the gap in r²SCAN with a U missed measured ones by 0.4 eV on average, and was from 1.0 too narrow to 0.4 too wide.", "r²SCAN+U can choose the wrong magnetic order, or give one to a crystal that really has none."], "values": {"is_altermagnet": false, "largest_spin_moment_within_a_sphere_μB": 0.54}, "structure": {"cell": {"a": 3.377, "b": 3.858, "c": 12.429}, "sites": [["Sr", "2a", 0, 0, 0], ["Ca", "2a", 0, 0, 0.2969], ["Cu", "2a", 0, 0, 0.6496], ["O", "2a", 0, 0, 0.4889], ["O", "2a", 0, 0, 0.805], ["O", "2b", 0, 0.5, 0.6554]], "relaxed_in": "r²SCAN+U (U = 3 eV on Cu)", "starting_structure": "a calculated one from the Materials Project"}, "ground_state": {"method": "r²SCAN+U", "program": "dft", "energy_above_hull_meV_per_atom": 21, "magnetic_order": "antiferromagnetic"}, "notes_on_the_results": {"notes": ["In the calculated order, spins are opposed in all of the Cu–Cu pairs at 3.38 Å and in all at 3.86 Å. The real crystal's pattern can be another.", "It isn't an altermagnet, since a translation takes one spin's atoms to the other's, which makes the two spins' bands the same at every k-point. None of the orders that were searched is one."]}}